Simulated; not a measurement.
{"formula": "BaYF6", "space_group": "P-1", "property": "relaxed structure and formation energy", "method": {"name": "r²SCAN", "program": "dft", "known_error": "On oxides and halides in our tests, it missed measured formation enthalpies by 0.07 eV per atom and volumes by 1% on average. Its competing phases and elements may have used any of our builds. Put on one zero, their energies agreed within 0.13 meV per atom in nine of ten, but about one magnetic run in fifty ended in another state."}, "notes": ["DFT took every step of the relaxation. No distortion of lower symmetry was looked for, except any that an order of spins or orbitals brings, so the crystal may be unstable against one.", "The hull is built from a list of measured and predicted phases of these elements, in the same method. Most of those were relaxed by a learned potential and then loosely by DFT, which in a few left the potential's cell as it was.", "In our tests the cohesive energies of 22 transition metals missed by 0.4 eV per atom on average, and a compound carries its elements' errors in proportion.", "A label such as Ba1 counts that element's sites, in the structure's order.", "The formation energy is relative to bcc Ba, hcp Y (ferromagnetic in r²SCAN, unlike the real metal; the moments lower that metal by about 40 meV per Y atom) and F₂ molecules.", "DFT overbinds the F₃⁻ ion. In our test of the free ion, F⁻ and F₂ bind by 1.03 eV in CCSD(T), but by 1.76 in r²SCAN and 1.24 in HSE06. So a crystal that holds it can seem more stable than it is, by about that difference for each ion. In our tests on three salts of Br₃⁻ and I₃⁻, which are measured from the solid halogens, r²SCAN and HSE06 differed by under 0.1 eV, against 0.6 to 0.7 for those of F₃⁻.", "The gap of a halide in r²SCAN is typically 25 to 35% too narrow, by our tests."], "caution": "Some of these results are doubtful; see the notes after them.", "structure": {"cell": {"a": 7.541, "b": 8.532, "c": 8.686, "alpha": 95.35, "beta": 118.54, "gamma": 95.43}, "sites": [["Ba", "2i", 0.2232, 0.4278, 0.242], ["Ba", "2i", 0.2551, 0.318, 0.7505], ["Y", "2i", 0.2757, 0.9029, 0.2115], ["Y", "2i", 0.3229, 0.7683, 0.7327], ["F", "1a", 0, 0, 0], ["F", "1f", 0.5, 0, 0.5], ["F", "2i", 0.0154, 0.6829, 0.1027], ["F", "2i", 0.0422, 0.1809, 0.3684], ["F", "2i", 0.0729, 0.5749, 0.6803], ["F", "2i", 0.09, 0.0014, 0.3925], ["F", "2i", 0.1584, 0.7989, 0.4337], ["F", "2i", 0.277, 0.8142, 0.9646], ["F", "2i", 0.3551, 0.5595, 0.5726], ["F", "2i", 0.3829, 0.0303, 0.7632], ["F", "2i", 0.3644, 0.1622, 0.2264], ["F", "2i", 0.4358, 0.6996, 0.2934], ["F", "2i", 0.4766, 0.386, 0.0876]], "relaxed_in": "r²SCAN", "before_relaxation": {"source": "a guess, made by putting other elements into another crystal's structure, and relaxing or resizing it with learned potentials", "space_group": "P-1", "cell": {"a": 7.553, "b": 8.601, "c": 8.699, "alpha": 103.01, "beta": 115.54, "gamma": 93.42}, "sites": [["Ba", "2i", 0.2327, 0.4606, 0.2422], ["Ba", "2i", 0.2391, 0.2909, 0.7411], ["Y", "2i", 0.2723, 0.9231, 0.2037], ["Y", "2i", 0.3322, 0.7592, 0.7276], ["F", "1a", 0, 0, 0], ["F", "1f", 0.5, 0, 0.5], ["F", "2i", 0.0118, 0.7029, 0.0936], ["F", "2i", 0.0286, 0.2199, 0.3366], ["F", "2i", 0.0852, 0.587, 0.7116], ["F", "2i", 0.1106, 0.0619, 0.3872], ["F", "2i", 0.1584, 0.7387, 0.4419], ["F", "2i", 0.3116, 0.881, 0.9683], ["F", "2i", 0.3547, 0.5067, 0.5817], ["F", "2i", 0.3614, 0.0154, 0.7329], ["F", "2i", 0.3712, 0.1861, 0.2593], ["F", "2i", 0.4054, 0.7083, 0.224], ["F", "2i", 0.4748, 0.3679, 0.0781]]}}, "values": {"formation_energy_eV_per_atom": -3.769, "energy_above_hull_meV_per_atom": 81, "cohesive_energy_eV_per_atom": 5.2, "band_gap_eV": 1.2, "gap_is_direct": true, "least_direct_gap_eV": 1.2, "density_g_per_cm3": 4.68, "volume_Å3_per_atom": 15.08, "magnetic_order": "none", "dimensions_of_bonding": 3, "is_polar": false, "nearest_neighbours_Å": {"F–F": 1.62, "Y–F": 2.19, "Ba–F": 2.55}, "neighbours": {"Ba1": "9 F at 2.56 to 2.97 Å [2 more F at 3.62 Å]", "Ba2": "9 F at 2.55 to 2.97 Å [1 more F at 3.27 Å]", "Y1": "9 F at 2.19 to 2.69 Å", "Y2": "8 F at 2.20 to 2.55 Å", "F1, F2 and F8": "2 Y at 2.21 to 2.31 Å (169 to 180° apart)", "F3, F9 and F13": "1 Y at 2.23 to 2.34 Å and 3 Ba at 2.55 to 2.93 Å", "F4": "1 F at 1.62 Å, 1 Y at 2.55 Å and 2 Ba at 2.97 Å", "F5 and F12": "1 Y at 2.19 to 2.22 Å and 2 Ba at 2.55 to 2.66 Å", "F6": "2 F at 1.62 and 1.87 Å (177° apart) and 1 Y at 2.69 Å", "F7": "1 F at 1.87 Å, 2 Y at 2.34 and 2.66 Å and 1 Ba at 2.76 Å", "F10": "2 Y at 2.20 and 2.48 Å and 1 Ba at 2.71 Å", "F11": "2 Y at 2.22 Å (115° apart) and 1 Ba at 2.61 Å"}, "shortest_distances_of_other_pairs_Å": {"Y–Y": 3.74, "Ba–Y": 3.85}, "lowest_mixture_of_other_formulas": [{"formula": "Ba4Y3F17", "space_group": "P1", "share_of_atoms": 0.6, "formation_energy_eV_per_atom": -4.376, "structure_is_from": "the Materials Project"}, {"formula": "BaY2F8", "space_group": "C2/m", "share_of_atoms": 0.275, "formation_energy_eV_per_atom": -4.432, "structure_is_from": "the Materials Project"}, {"formula": "F2", "space_group": "C2/c", "share_of_atoms": 0.125, "formation_energy_eV_per_atom": -0.048, "structure_is_from": "the Materials Project"}], "energy_above_that_mixture_meV_per_atom": 81}, "notes_on_the_results": {"notes": ["The crystal's relaxation moved far from the starting structure.", "Through its 9 F, Ba1 shares faces with 1 Ba and 1 Y, edges with 5 Ba and 2 Y, and corners with 3 Y. Through its 9 F, Ba2 shares faces with 1 Ba and 1 Y, edges with 4 Ba and 3 Y, and corners with 2 Y. Through its 9 F, Y1 shares edges with 3 Ba and 1 Y, and corners with 2 Ba and 4 Y. Through its 8 F, Y2 shares faces with 2 Ba, edges with 2 Ba and 1 Y, and corners with 3 Ba and 2 Y.", "Started from a learned potential's guess instead, DFT ends with 28 of the 32 atoms over 0.15 Å from the places that are given, by up to 1.36 Å for F, in a cell that is strained by up to 18%. That is 296 meV higher for all 32 atoms together, or 9 meV per atom.", "No moments survive from a start with parallel spins.", "The band gap is direct, at the zone-boundary point k = (0, 0.5, 0). The valence bands are as high at the zone-boundary point k = (−0.5, 0.5, 0.5), to within 0.01 eV. Here k is in the reciprocal axes of the conventional cell."]}, "run_times": {"relaxation_and_ground_state": ["The learned potential PET-MAD, first guess at the structure, which DFT may not use (32 atoms): 14 s on 4 vCPUs (Intel Xeon).", "r²SCAN single point, 4 runs (32 atoms): from 16 s (3×3×3 k-mesh, spin-polarised) to 26 s (100 k-points) on 16 vCPUs (AMD EPYC), summing to 82 s.", "r²SCAN relaxation, 4 runs (32 atoms, 3×3×3 k-mesh): from 11 s (2 steps) to 36 s (14 steps) on 16 vCPUs (AMD EPYC), summing to 87 s.", "r²SCAN single point with band energies, 2 runs (32 atoms, 3×3×3 k-mesh): 18 s (bands at 47 k-points) and 27 s (bands at 107 k-points) on 16 vCPUs (AMD EPYC).", "Together these used 58 vCPU-minutes."]}}